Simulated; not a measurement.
{"formula": "ScGeF7", "space_group": "P2_1/m", "property": "spin–orbit splittings at the band edges", "method": {"name": "r²SCAN with spin–orbit coupling", "program": "dft", "known_error": "In our tests on 11 semiconductors with no atom heavier than tellurium, r²SCAN's split-off energies were typically 5% under the measured ones (in Carrier and Wei, arXiv:cond-mat/0403409), while its gaps are usually too narrow, and its spin splittings have had only one test against measurement (Sakano et al., arXiv:1205.3005)."}, "notes": ["The bands, and so the gap, were made self-consistent with spin–orbit coupling, with no atom moved.", "The crystal has an inversion, which with time reversal keeps every level twofold, so no band's spins are split.", "Coordinates of k are in the reciprocal axes of the conventional cell.", "The remaining notes are on the crystal's structure and ground state.", "The gap of a halide in r²SCAN is typically 25 to 35% too narrow, by our tests."], "structure": {"cell": {"a": 5.544, "b": 5.267, "c": 7.853, "beta": 107.21}, "sites": [["Sc", "2e", 0.125, 0.25, 0.2005], ["Ge", "2e", 0.3429, 0.25, 0.7299], ["F", "2a", 0, 0, 0], ["F", "2e", 0.2697, 0.25, 0.4923], ["F", "2e", 0.4185, 0.25, 0.9614], ["F", "4f", 0.1073, 0.0031, 0.7077], ["F", "4f", 0.4206, 0.5091, 0.266]], "relaxed_in": "r²SCAN", "starting_structure": "a guess, made by putting other elements into another crystal's structure, and relaxing or resizing it with learned potentials"}, "values": {"r²SCAN_gap_without_the_coupling_eV": 6.06, "r²SCAN_gap_with_the_coupling_eV": 6.06, "valence_top_at": "zone-boundary point k = (0, 0, 0.5)", "conduction_bottom_at": "zone-boundary point k = (0.5, 0, −0.5)", "valence_spin_splitting_meV": 0, "valence_spin_splitting_coefficient_α_eV_Å": 0, "conduction_spin_splitting_meV": 0, "conduction_spin_splitting_coefficient_α_eV_Å": 0}, "ground_state": {"method": "r²SCAN", "program": "dft", "energy_above_hull_meV_per_atom": 0, "magnetic_order": "none"}, "notes_on_the_results": {"notes": ["Without the coupling, neither edge is a threefold level that lies clear of the other bands, so no split-off energy is given."]}, "run_times": {"this_property": ["r²SCAN+SOC single point with band energies (18 atoms, 48 k-points, with a search for the band edges over many further k-points): 14 s on 16 vCPUs (AMD EPYC)."]}}